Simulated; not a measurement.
{"formula": "CuZn", "space_group": "Pnma", "property": "Bader charges", "method": {"name": "r²SCAN, with Bader's analysis of the density", "program": "our DFT code", "known_error": "In our tests on over 100 crystals, our DFT code's and VASP's mean charges of an element differed by 0.01 e in the median, and by about 0.3 e at most, in perchlorates, where our DFT code's match a calculation with all the electrons."}, "notes": ["A Bader charge is not an oxidation state: in a salt it's usually smaller, and in an alloy it also counts how the atoms share the space.", "Our own script averages the atoms' charges, and gives any maximum of the density on a bond between two like atoms of a non-metal or metalloid to those atoms.", "Electrons between the atoms, as in an electride, count as an atom's unless the density has a maximum there."], "caution": "The crystal's structure or ground state is in some doubt; see the notes after the results.", "structure": {"cell": {"a": 4.583, "b": 4.223, "c": 5.144}, "sites": [["Cu", "4c", 0.0874, 0.25, 0.1261], ["Zn", "4c", 0.0953, 0.25, 0.6242]], "relaxed_in": "r²SCAN", "starting_structure": "a calculated one from the Alexandria database"}, "values": {"mean_charges_e": {"Cu": -0.15, "Zn": 0.15}, "mean_basin_volumes_Å3": {"Cu": 12.6, "Zn": 12.3}}, "ground_state": {"method": "r²SCAN", "program": "our DFT code", "energy_above_hull_meV_per_atom": 9, "magnetic_order": "none"}, "notes_on_the_results": {"notes": ["The remaining notes are on the crystal's structure and ground state.", "Another structure of this formula, a measured one (COD 9008814) in space group Pm-3m, lies 7 meV per atom below the crystal."]}, "run_times": {"this_property": ["Our DFT code, r²SCAN single point with Bader charges (8 atoms, 864 k-points): 56 s on 4 vCPUs (Intel Xeon)."]}}